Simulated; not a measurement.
{"formula": "Na2Li5Sn4", "space_group": "R-3m", "property": "Mössbauer parameters", "of": {"nucleus": "119Sn"}, "method": {"name": "r²SCAN", "program": "dft", "known_error": "In our tests its isomer shifts missed 27 measured ones by 0.12 mm/s on average, and its splittings were typically a quarter off, and too large for tin(II)."}, "notes": ["The parameters are for atoms at rest. Velocities are for the γ ray of 23.87 keV. The splitting has the sign of eQVzz, for the excited level's tabulated quadrupole moment Q of −132 mb (Stone, IAEA, INDC(NDS)-0833, 2021). A site's number counts its element's sites in the structure's order.", "The isomer shift is against CaSnO₃ or SnO₂, from the density at the nucleus by a straight line that is fitted to the measured shifts of 27 sites. How well it ranks similar crystals hasn't been tested.", "Spin–orbit coupling is left out, which can move the gradients at and beside Sn. In our tests it moved some heavy elements' by next to nothing, and Bi's in Bi₂Se₃ by over half."], "caution": "The crystal's structure or ground state is in some doubt; see the notes after the results.", "structure": {"cell": {"a": 4.922, "c": 73.059}, "sites": [["Na", "6c", 0, 0, 0.0462], ["Na", "6c", 0, 0, 0.244], ["Li", "6c", 0, 0, 0.2018], ["Li", "6c", 0, 0, 0.2852], ["Li", "6c", 0, 0, 0.323], ["Li", "6c", 0, 0, 0.4399], ["Li", "6c", 0, 0, 0.477], ["Sn", "6c", 0, 0, 0.1198], ["Sn", "6c", 0, 0, 0.1594], ["Sn", "6c", 0, 0, 0.3616], ["Sn", "6c", 0, 0, 0.3996]], "relaxed_in": "r²SCAN", "starting_structure": "a measured one from the Crystallography Open Database"}, "values": {"sites": {"Sn1": {"isomer_shift_mm_per_s": 2.05, "quadrupole_splitting_mm_per_s": -1.68, "Vzz_1e21_V_per_m2": 20.2, "asymmetry": 0, "Vzz_axis": "along c (towards a neighbouring Sn)"}, "Sn2": {"isomer_shift_mm_per_s": 2.3, "quadrupole_splitting_mm_per_s": 0.95, "Vzz_1e21_V_per_m2": -11.5, "asymmetry": 0, "Vzz_axis": "along c (along its bonds to Li and Sn)"}, "Sn3": {"isomer_shift_mm_per_s": 2.07, "quadrupole_splitting_mm_per_s": 0.25, "Vzz_1e21_V_per_m2": -3.01, "asymmetry": 0, "Vzz_axis": "along c (along its bonds to Li and Sn)"}, "Sn4": {"isomer_shift_mm_per_s": 2.14, "quadrupole_splitting_mm_per_s": 0.43, "Vzz_1e21_V_per_m2": -5.2, "asymmetry": 0, "Vzz_axis": "along c (along its bonds to Li and Sn)"}}, "mean_isomer_shift_mm_per_s": 2.14}, "ground_state": {"method": "r²SCAN", "program": "dft", "energy_above_hull_meV_per_atom": 88, "magnetic_order": "none"}, "notes_on_the_results": {"notes": ["At Sn3, a coarser mesh of k-points changes the quadrupole splitting by 0.02 mm/s.", "By Löwdin's projections, Sn1's valence shell holds 1.59 s and 3.66 p electrons, of which the p orbital along the axis of Vzz holds 0.89 electrons, and the two across it 1.39 each on average; Sn2's valence shell holds 1.51 s and 2.92 p electrons, of which the p orbital along the axis of Vzz holds 1.03 electrons, and the two across it 0.95 each on average; Sn4's valence shell holds 1.59 s and 3.42 p electrons, of which the p orbital along the axis of Vzz holds 1.06 electrons, and the two across it 1.18 each on average. These counts move charge from anions to cations, so they compare only between sites with like neighbours, and to about 0.03 electron. In our tests such counts followed large changes of a gradient, but not always those of about 10%. In a few test crystals an s electron was worth about +3.6 mm/s of shift, and a p electron −0.4.", "The remaining notes are on the crystal's structure and ground state.", "The crystal's relaxation moved far from the starting structure.", "Its volume ends 11% larger than in the measured structure from which it began, which is beyond the usual error."]}, "run_times": {"this_property": ["r²SCAN single point with electric field gradients, 2 runs (22 atoms): 11 s (392 k-points) and 12 s (200 k-points) on 16 vCPUs (AMD EPYC).", "r²SCAN single point (22 atoms, 200 k-points): 17 s on 16 vCPUs (AMD EPYC).", "Together these used 11 vCPU-minutes."]}}